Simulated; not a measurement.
{"material": "amorphous SiO₂/largely crystalline HfO₂ with an oxide layer of 75% Gd and 25% Ra", "family": "dipole layers between amorphous silica and largely crystalline hafnia", "design": {"dopant": "Gd", "codopant": "Ra", "share": 25}, "added_cations_1e14_per_cm2": {"Gd": 5.44, "Ra": 1.81}, "method": "Learned potentials made this structure. NEP89 quenched the two films, and PET-MAD relaxed them, and then, with every mass set to 25 u, melted the middle of the stack at 5000 K, held it at 3200 K for 4.5 ps, cooled it to 1400 K in 9 ps and then to 100 K, and relaxed it. r²SCAN in VASP at 420 eV (PAW, Γ point, dipole correction) then relaxed it for up to 12 steps, towards 0.12 eV/Å. Atoms tagged 0 stayed where the potentials put them, and those tagged 2 moved as one body. A threshold shift is the vacuum step of a blank, which is the same stack with a layer of HfO₂, less this stack's. The learned potential is poor for open 4f shells, so it melted Y in place of Gd, and only the DFT relaxation tells the two apart. There Gd is trivalent, with its 4f electrons held in the core, so their levels are left out of the gap. Our DFT code has no PAW file of Eu, Gd or Yb with 4f in the core, so VASP calculated these cells. The undoped ones are our DFT code's.", "check_against_measurements": "This method missed its check: for six elements, differences between mean shifts were 0.32 V off, where 0.25 was allowed and predicting no change gives 0.44. That supports a large change's direction, and not its size. The other quantities are unchecked. Measured with Gd alone, in other stacks: about −0.35 V from a cap of unknown dose, though +0.11 V without the gate's silicon overlayer (Caraveo-Frescas et al., Applied Physics Letters, 2012). No measured shift was compared for Ra.", "limits": "There is no silicon channel, gate metal or fixed charge, and the layer was put at the interface by hand. The potentials have no explicit long-range electrostatics. PET-MAD's energies favour large dipoles more than r²SCAN's do, so it probably exaggerates differences between layers. The slab's free faces can set its gap. The melt's height is fixed by an assumed volume for each oxide, which the added thickness mostly repeats.", "note": "This is one small glass. Its step scatters from glass to glass by 0.6 to 1.2 V, depending on the layer, so only the mean of many is a prediction. A state's shares are of its weight inside VASP's PAW spheres, and another division would give other shares.", "zero_of_the_shifts": "The blank only adds HfO₂ to HfO₂, which should shift nothing, yet its vacuum step lies 0.26 ± 0.05 V from that of the stack with no layer, for an unknown cause. So the zero of these shifts is unsure by about that much, and those from the blank were mostly more negative than the measured ones.", "threshold_shift_of_all_cells_V": {"mean": -0.665, "standard_error": 0.073, "cells": 128, "mean_from_the_stack_with_no_layer": -0.4}, "r2SCAN": {"vacuum_step_hafnia_less_silica_eV": 0.28, "slab_gap_eV": 3.421, "highest_filled_state_shares": {"O": 0.91, "Si": 0.0, "Hf": 0.04, "Gd": 0.03, "Ra": 0.01}, "lowest_empty_state_shares": {"O": 0.35, "Si": 0.16, "Hf": 0.0, "Gd": 0.49, "Ra": 0.01}, "threshold_shift_V": -2.665, "largest_force_left_eV_per_angstrom": 0.667, "dopants": {"Gd": {"effective_coordination_number": 5.06, "oxygen_bond_angstrom": 2.298, "share_of_its_oxygens_on_Si": 0.67, "share_of_its_oxygens_on_Hf": 0.33}, "Ra": {"effective_coordination_number": 5.44, "oxygen_bond_angstrom": 2.793, "share_of_its_oxygens_on_Si": 0.3, "share_of_its_oxygens_on_Hf": 0.8}}, "Si_O_Si_bridges": 40, "oxygens_on_one_Si": 16, "O_O_bonds": 0}, "structure_from_the_learned_potentials": {"cell_angstrom": [10.5, 10.5, 30.0], "elements": "O Si Si Si O O O Si O O O Si Si O Si O Si Si Si O Si O O Si O O O Si Si O O O O O Si O O Si O O Si O O O O Si O O Si O O O O Si O Si O O O Si Si O O Si O O O O O O O O Hf O O Hf O O O O Hf O O Hf Hf O Hf O O O Hf O Hf O O O O O Hf O Hf O O O Hf O O Hf O O Hf Hf O O Hf O O O O Hf Hf O O O O Hf O Hf O O Hf O O O Hf O O O Hf O Hf O O Hf O O O O O O Gd O O Ra Gd Gd O O Ra O Gd Gd Gd", "tags": "1110001111100100011011100101100111000101100000110010101100000111001000012121221112122112221111122121211122121111212222112211112222121122222211211111111111111111111", "positions_angstrom": [[0.804, 2.852, 14.843], [3.754, 4.335, 11.614], [6.33, 7.427, 9.347], [1.159, 3.825, 6.177], [6.919, 7.622, 6.192], [6.469, 1.469, 6.414], [9.922, 4.42, 10.179], [8.877, 3.517, 11.146], [3.178, 1.882, 15.907], [7.67, 0.303, 11.444], [4.156, 6.211, 16.303], [8.874, 3.632, 6.502], [10.361, 4.846, 8.677], [1.763, 10.238, 10.688], [3.841, 4.795, 5.98], [1.033, 4.197, 7.763], [7.846, 0.888, 7.091], [7.227, 1.152, 10.119], [4.754, 10.016, 10.056], [4.77, 3.497, 5.581], [6.623, 5.639, 11.974], [9.974, 0.659, 10.539], [5.693, 8.637, 17.022], [8.081, 8.376, 7.076], [1.217, 0.791, 8.413], [7.963, 4.672, 11.85], [1.856, 8.238, 7.594], [4.405, 7.583, 17.076], [0.588, 10.44, 9.62], [8.982, 2.022, 6.795], [10.392, 9.069, 9.046], [5.24, 4.857, 12.214], [5.522, 8.593, 10.068], [7.266, 6.778, 12.885], [2.26, 1.358, 7.311], [3.602, 4.779, 7.58], [3.718, 9.927, 8.804], [9.21, 10.47, 11.855], [2.317, 4.683, 5.388], [7.772, 2.664, 10.314], [1.811, 2.762, 16.12], [7.567, 8.204, 8.636], [1.594, 2.268, 6.162], [10.159, 4.002, 5.55], [4.715, 6.122, 5.659], [6.066, 3.047, 6.464], [2.825, 5.682, 11.582], [5.632, 0.871, 9.975], [0.318, 7.854, 8.07], [0.245, 6.421, 8.843], [2.245, 8.173, 12.119], [8.157, 9.908, 6.535], [2.99, 3.174, 12.376], [4.162, 3.597, 8.522], [9.78, 2.839, 12.226], [1.982, 6.602, 12.593], [7.372, 3.883, 5.94], [3.384, 2.216, 8.123], [7.768, 0.681, 8.677], [3.17, 9.232, 7.428], [5.41, 7.195, 6.669], [4.085, 3.961, 10.064], [6.824, 6.338, 10.433], [2.624, 9.732, 11.956], [5.585, 6.609, 8.184], [2.811, 0.039, 6.534], [4.128, 10.05, 11.546], [9.612, 7.793, 6.949], [8.996, 4.578, 7.825], [4.389, 8.449, 6.737], [5.712, 3.369, 8.036], [0.362, 6.532, 12.461], [4.276, 0.046, 24.183], [1.892, 5.378, 20.932], [5.748, 0.047, 22.798], [3.27, 0.07, 20.48], [2.983, 8.803, 24.555], [8.268, 7.045, 22.604], [4.609, 0.008, 18.835], [7.146, 8.817, 20.947], [0.665, 1.762, 19.255], [8.272, 3.546, 22.605], [9.693, 1.761, 20.752], [4.276, 3.546, 24.186], [6.86, 5.299, 23.09], [4.394, 8.775, 20.665], [0.499, 5.243, 19.052], [5.743, 7.047, 22.796], [0.177, 1.796, 24.606], [0.176, 8.797, 24.609], [5.895, 1.8, 19.122], [9.642, 5.317, 20.563], [8.544, 3.491, 20.527], [7.147, 1.756, 20.941], [1.819, 3.603, 19.116], [3.023, 0.047, 22.598], [5.424, 8.795, 24.611], [1.866, 8.754, 20.909], [9.528, 3.546, 24.186], [7.133, 0.039, 18.979], [1.61, 5.301, 23.084], [0.847, 2.01, 17.201], [2.29, 6.594, 14.138], [1.818, 6.991, 18.824], [1.613, 1.798, 23.083], [0.492, 7.05, 22.793], [7.162, 5.287, 20.911], [6.863, 1.796, 23.091], [4.398, 1.849, 20.539], [9.815, 3.406, 18.89], [5.902, 8.853, 19.302], [8.538, 7.08, 20.513], [5.748, 3.547, 22.799], [5.687, 1.804, 17.064], [1.612, 8.799, 23.082], [0.497, 0.048, 22.792], [0.175, 5.298, 24.609], [5.421, 5.298, 24.612], [0.105, 8.033, 15.597], [3.275, 3.637, 20.462], [9.526, 7.047, 24.186], [8.274, 0.04, 22.606], [4.428, 5.38, 20.559], [9.919, 0.005, 18.892], [1.943, 0.008, 18.964], [8.53, 0.077, 20.491], [3.021, 3.549, 22.602], [9.531, 0.044, 24.185], [8.234, 5.299, 24.56], [8.237, 1.799, 24.561], [0.559, 8.837, 19.337], [2.981, 5.303, 24.555], [7.108, 7.112, 19.036], [1.91, 1.751, 20.934], [6.862, 8.797, 23.089], [3.016, 7.056, 22.6], [0.496, 3.549, 22.794], [2.984, 1.8, 24.555], [4.273, 7.048, 24.184], [5.425, 1.796, 24.612], [3.181, 7.012, 20.423], [4.565, 7.151, 18.699], [8.234, 8.796, 24.562], [6.021, 5.249, 19.149], [10.467, 5.355, 17.1], [7.166, 3.455, 19.054], [9.891, 0.359, 13.265], [9.685, 8.833, 20.828], [4.601, 3.67, 18.736], [9.445, 8.856, 11.888], [1.764, 6.506, 16.208], [3.146, 8.557, 16.714], [6.451, 5.071, 17.16], [8.978, 2.991, 16.477], [1.148, 2.051, 12.952], [4.163, 0.136, 16.743], [9.786, 7.289, 18.855], [2.1, 10.438, 13.3], [8.277, 7.17, 16.539], [2.424, 4.243, 16.417], [0.443, 8.848, 13.748], [4.618, 3.902, 16.561], [9.072, 6.816, 11.454]]}, "structure_after_r2SCAN": {"cell_angstrom": [10.5, 10.5, 30.0], "elements": "O Si Si Si O O O Si O O O Si Si O Si O Si Si Si O Si O O Si O O O Si Si O O O O O Si O O Si O O Si O O O O Si O O Si O O O O Si O Si O O O Si Si O O Si O O O O O O O O Hf O O Hf O O O O Hf O O Hf Hf O Hf O O O Hf O Hf O O O O O Hf O Hf O O O Hf O O Hf O O Hf Hf O O Hf O O O O Hf Hf O O O O Hf O Hf O O Hf O O O Hf O O O Hf O Hf O O Hf O O O O O O Gd O O Ra Gd Gd O O Ra O Gd Gd Gd", "tags": "1110001111100100011011100101100111000101100000110010101100000111001000012121221112122112221111122121211122121111212222112211112222121122222211211111111111111111111", "positions_angstrom": [[0.723, 3.157, 14.991], [3.804, 4.202, 11.683], [6.319, 7.436, 9.358], [1.159, 3.825, 6.177], [6.919, 7.622, 6.192], [6.469, 1.469, 6.414], [9.979, 4.406, 10.165], [8.974, 3.479, 11.144], [3.01, 2.166, 16.022], [7.658, 0.365, 11.469], [4.136, 6.566, 16.624], [8.874, 3.632, 6.502], [10.361, 4.846, 8.677], [1.732, 10.159, 10.7], [3.841, 4.795, 5.98], [1.033, 4.197, 7.763], [7.846, 0.888, 7.091], [7.245, 1.181, 10.121], [4.76, 10.057, 10.057], [4.77, 3.497, 5.581], [6.68, 5.588, 11.946], [9.929, 0.637, 10.492], [5.626, 9.02, 17.376], [8.081, 8.376, 7.076], [1.217, 0.791, 8.413], [8.034, 4.641, 11.805], [1.856, 8.238, 7.594], [4.386, 7.932, 17.43], [0.588, 10.438, 9.636], [8.982, 2.022, 6.795], [10.392, 9.069, 9.046], [5.337, 4.729, 12.161], [5.53, 8.624, 10.067], [7.331, 6.728, 12.84], [2.26, 1.358, 7.311], [3.602, 4.779, 7.58], [3.718, 9.927, 8.804], [9.207, 10.487, 11.856], [2.317, 4.683, 5.388], [7.851, 2.673, 10.28], [1.683, 3.089, 16.309], [7.567, 8.204, 8.636], [1.594, 2.268, 6.162], [10.159, 4.002, 5.55], [4.715, 6.122, 5.659], [6.066, 3.047, 6.464], [2.85, 5.509, 11.906], [5.648, 0.908, 9.944], [0.318, 7.854, 8.07], [0.245, 6.421, 8.843], [2.504, 8.061, 11.901], [8.157, 9.908, 6.535], [3.104, 2.963, 12.376], [4.162, 3.597, 8.522], [9.899, 2.824, 12.201], [2.035, 6.657, 12.683], [7.372, 3.883, 5.94], [3.384, 2.216, 8.123], [7.768, 0.681, 8.677], [3.17, 9.232, 7.428], [5.41, 7.195, 6.669], [4.003, 3.987, 10.055], [6.798, 6.311, 10.405], [2.651, 9.669, 11.944], [5.585, 6.609, 8.184], [2.811, 0.039, 6.534], [4.119, 10.162, 11.522], [9.612, 7.793, 6.949], [8.996, 4.578, 7.825], [4.389, 8.449, 6.737], [5.712, 3.369, 8.036], [0.411, 6.614, 12.466], [4.368, 0.446, 24.469], [1.963, 5.752, 21.245], [5.84, 0.447, 23.084], [3.335, 0.464, 20.798], [3.075, 9.204, 24.841], [8.36, 7.446, 22.89], [4.726, 0.385, 19.279], [7.22, 9.211, 21.24], [0.708, 2.189, 19.538], [8.364, 3.946, 22.891], [9.749, 2.172, 21.055], [4.368, 3.947, 24.472], [6.952, 5.7, 23.376], [4.458, 9.126, 20.981], [0.569, 5.63, 19.403], [5.835, 7.448, 23.082], [0.269, 2.196, 24.892], [0.268, 9.198, 24.895], [5.932, 2.16, 19.45], [9.682, 5.742, 20.862], [8.587, 3.89, 20.836], [7.219, 2.158, 21.248], [1.904, 4.002, 19.4], [3.115, 0.448, 22.884], [5.516, 9.196, 24.897], [1.95, 9.211, 21.202], [9.62, 3.946, 24.472], [7.211, 0.428, 19.309], [1.702, 5.701, 23.37], [0.778, 2.426, 17.486], [2.123, 7.005, 14.256], [1.852, 7.383, 19.201], [1.705, 2.199, 23.369], [0.584, 7.45, 23.079], [7.223, 5.663, 21.202], [6.955, 2.197, 23.377], [4.445, 2.268, 20.851], [9.896, 3.824, 19.274], [5.95, 9.232, 19.616], [8.588, 7.493, 20.809], [5.84, 3.948, 23.085], [5.489, 2.172, 17.469], [1.704, 9.199, 23.368], [0.589, 0.448, 23.078], [0.266, 5.698, 24.895], [5.513, 5.698, 24.898], [0.032, 8.246, 15.75], [3.33, 4.045, 20.776], [9.618, 7.448, 24.472], [8.366, 0.441, 22.892], [4.492, 5.774, 20.908], [10.051, 0.407, 19.284], [2.128, 0.441, 19.144], [8.606, 0.478, 20.811], [3.113, 3.949, 22.888], [9.623, 0.445, 24.471], [8.326, 5.7, 24.846], [8.329, 2.199, 24.847], [0.607, 9.226, 19.695], [3.073, 5.703, 24.841], [7.14, 7.482, 19.361], [1.962, 2.119, 21.208], [6.953, 9.197, 23.375], [3.108, 7.457, 22.886], [0.587, 3.95, 23.08], [3.076, 2.2, 24.84], [4.365, 7.449, 24.47], [5.516, 2.197, 24.898], [3.256, 7.397, 20.744], [4.593, 7.472, 19.033], [8.326, 9.197, 24.848], [6.056, 5.646, 19.464], [10.501, 5.762, 17.501], [7.22, 3.826, 19.346], [9.902, 0.359, 13.25], [9.757, 9.225, 21.167], [4.64, 4.114, 19.097], [9.351, 8.864, 11.867], [1.749, 6.859, 16.485], [3.057, 8.833, 17.081], [6.468, 5.433, 17.463], [8.844, 3.678, 16.903], [1.176, 1.999, 13.23], [3.75, 0.493, 17.295], [9.821, 7.744, 19.176], [2.117, 10.301, 13.313], [8.223, 7.583, 16.899], [2.336, 4.566, 16.566], [0.419, 8.773, 13.802], [4.561, 4.213, 16.903], [9.143, 6.81, 11.349]]}, "run_times": ["melt and quench of 2 cells with the learned potential PET-MAD, 64 runs (163 atoms): 2,218 to 5,334 s each on 4 vCPUs (AMD EPYC, Intel Xeon).", "r²SCAN relaxation in VASP, 128 runs (163 atoms): 1,166 to 4,806 s each on 16 vCPUs (AMD EPYC, Intel Xeon).", "HSE06 single point in VASP, 4 runs (163 atoms): 1,309 to 2,585 s each on 16 vCPUs (AMD EPYC, Intel Xeon)."]}